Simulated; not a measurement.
{"title": "Selective deposition: binding and first reactions of Mo(CO)₆ [hexacarbonylmolybdenum] on TiN(111), with a full layer of NH in the places of the next N", "notation": "A star marks what is bound to the surface. CO is carbonyl.", "series": [{"series": "Selective deposition: Mo(CO)₆ [hexacarbonylmolybdenum] on each surface", "what_changes": "the surface"}, {"series": "Selective deposition: each precursor on TiN(111), with a full layer of NH in the places of the next N", "what_changes": "the precursor"}], "method": {"slab": "The slab was cut from the bulk crystal, with 7 atomic layers, of which 4 are Ti. The lowest 3 are held at the bulk's places. A held layer of O covers its back. For this record DFT relaxed all but the 48 held atoms of the slab's 120 (Ti₄₈N₄₈H₁₂O₁₂), in a periodic cell of 10.35 by 10.35 Å at 120° (0.93 nm²) that is 32.5 Å high.", "dft": "Plane-wave PAW DFT, with a cutoff of 540 eV (around which the plane waves fade out), a 3×3 mesh of k-points shifted from Γ by 0.5 and 0.5 of a step, Gaussian smearing of 0.2 eV and a dipole correction. Each gas is one molecule in a box, at the same cutoff. Structures were converged on r²SCAN+rVV10's own forces, to 0.03 eV/Å unless a doubt says otherwise, by our optimiser, in which a learned potential only chooses the next point. Each energy is then a single point with a search for lower electronic states, magnetic ones included. The values in optB88-vdW, rev-vdW-DF2 and RPBE are such single points on r²SCAN+rVV10's structures, and not those methods' own minima or saddles. RPBE has no dispersion term, so can put a state that dispersion binds, as it does a large adsorbed molecule, far too high.", "search_for_poses": "Poses of the whole molecule were proposed by the learned potential PET-MAD-S 1.6.0 and another learned potential, from 240 starts and by brief heating. DFT relaxed 6 of the lowest. The bound state is the lowest that stayed whole, of those and of the reactions' own starts, and a lower one may exist.", "search_for_reactions": "The sorts of reaction were chosen by rule, from the molecule's groups and the face's sites. Each was searched with the potential PET-MAD (PET-MAD-S 1.6, learned from r²SCAN without spin), with D3(BJ) added, from many docked starts at a few sites of each kind and from the lowest poses, by climbing from half-made bonds and by driving them. DFT followed the likeliest paths of the likeliest sorts, going by their tops and by how firmly their products are held. A product is its own path's, and a lower one may lie at another site. A saddle has a negative curvature in DFT, and was followed down on both sides. No barrier was searched for between the gas, the bound state and a path's own start. A lower path, or another reaction altogether, may exist.", "warnings": "The optimiser's points go through the program's interface for dynamics, which can warn of a trajectory's energy whenever the search jumps to an unrelated structure. A real change of electronic state at a given structure shows against its single point, and is then listed as a doubt.", "states": "All of these are r²SCAN+rVV10's, unless a key names another method. An atom's number is its place in the cell, and a bonded neighbour is any atom within about 1.3 times the sum of the covalent radii, which at a saddle can be a mere contact. Energies count from the surface before the step, with any arriving gas far away. An imaginary wavenumber is from DFT's curvature along a direction that the optimiser's model gave, so its size is a lower limit. Where a molecule has no bound empty level, its LUMO is a state of its box. The dipole is the whole cell's, and is positive where its positive end is on top. Lists of vibrations hold the other atoms still, and so can give a smaller imaginary one. Positions are those of the molecule and the atoms that hold it, with the vacuum along +z."}, "known_errors": ["This method's transition states missed our check against measurements: r²SCAN+rVV10 put 18 of 19, mostly of small molecules on silicon and metals, lower against the gas than experiments do, and was off by 0.38 eV on average (76% of their mean size, or 3.7 decades in a rate at 250 °C), and rev-vdW-DF2 by 0.30 eV (59%). A second check judged r²SCAN+rVV10's mean errors by pass marks that we fixed beforehand. Its measurements are mostly of small molecules, and its desorptions mostly of weakly bound ones, near 200 K. The 55 free-energy barriers to desorption from metals were 22% off, mostly too high, which passes, but is no better than guessing one value for all (rev-vdW-DF2 was 30% off, mostly too low, and misses). Without Au and Ag r²SCAN+rVV10's error is 32%, which would miss. The 31 on bare oxides and graphite were 18% off, which passes (rev-vdW-DF2 was 29% off, and misses). The 20 prefactors of desorption were 1.5 decades off, mostly too high, which only just passes, but is no better than guessing one value for all. The 16 free-energy barriers to a first reaction on metals were 26% off, mostly too low, which misses (rev-vdW-DF2 was 26% off, mostly too low, and misses). The 14 free-energy barriers to a layer's decomposition on metals were 51% off, mostly too high, which misses, and is no better than guessing one value for all (rev-vdW-DF2 was 50% off, and misses). The worst was four times too high, in a perfect layer that left its fragments no free site, and 3 more layers gave no value. The 10 chances that a precursor reacts at a collision were 4.2 decades off, too high in 8, which misses, and is no better than guessing one value for all (rev-vdW-DF2 was 4.0 decades off, too high in 8, and misses). About half of those references are our estimates from the dose that saturates a face, whereas the calculation is for its best site. The 12 chances that H₂ or CH₄ reacts at a collision with a metal were 1.6 decades off, too high in 12, which passes (rev-vdW-DF2 was 1.0 decades off, too high in 10, and passes). The 43 full layers' densities were 27% off, which misses. On metals the outcome was right for 42 of 43 molecules that react on heating, and 18 of 27 that leave whole, which misses. Another 5 of its slowest cases hadn't ended. No rate was checked for a precursor of Mo, Ru or Hf, on a native oxide, or for any precursor on a layer.", "In r²SCAN+rVV10, 39 bound states moved by 0.02 eV on average (1% of the binding), and by 0.2 eV at most. The tops of 34 fastest reactions moved by 0.11 eV (11% of the barrier): four were lower by 0.1 to 0.5 eV, and three were higher, the worst by 0.8 and 1.2 eV. Once a slower reaction's top fell by 0.5 eV, which made it the fastest. Both searches share their potentials and their rules for sites, so they can miss the same path.", "Outside the rates, energies are electronic ones, extrapolated to no smearing, with no zero-point, thermal or entropy terms and no spin–orbit coupling. They hold for this slab and coverage, and the slab's size wasn't varied for this case.", "The face is one ideal slab, without steps, defects or impurities other than any that its description names, and it carries one such molecule in each cell.", "These are calculated steps on ideal slabs, and no forecast of whether or where a film grows, even where the methods agree. A rule that we built on such steps called 22 of 50 published cases of selective deposition rightly (44%), where always saying “no selectivity” gets 25."], "doubts": ["The full, ordered layer is an idealised ending."], "binding": {"value": {"quantity": "adsorption energy, which is negative where it binds. With its sign turned it's the barrier to desorption, if none lies in the way of adsorption", "eV": {"r²SCAN+rVV10": -0.46, "optB88-vdW": -0.54, "rev-vdW-DF2": -0.36, "RPBE": 0.22}, "agreement": "The slab's 3 methods with dispersion agree on the sign, and span 0.18 eV, or 39% of r²SCAN+rVV10's value. RPBE, without dispersion, has the opposite sign to r²SCAN+rVV10."}, "relaxed_poses_above_the_lowest_in_r²SCAN+rVV10_eV": "0.00, 0.00, 0.00, 0.00, 0.02, 0.02. These are the relaxations' own energies, before any search for a lower magnetic state.", "held_by": "no bond or hydrogen bond, going by distances", "shortest_distances_Å": {"its O to the face's H": 2.45}, "states": {"the surface alone": {"bonded_neighbours_Å": {"H90": "N89 1.01", "H100": "N99 1.01"}, "bader_charges_e": {"H90": 0.35, "H100": 0.35}, "work_function_eV": 2.49, "dipole_e_Å": 1.76}, "the free molecule": {"bonded_neighbours_Å": {"Mo121": "C130 2.05, C122 2.05, C128 2.05, C126 2.05, C124 2.05, C132 2.05", "O133": "C132 1.14"}, "bader_charges_e": {"Mo121": 1.45, "O133": -1.18}, "homo_lumo_gap_eV": {"r²SCAN+rVV10": 3.91}}, "the bound molecule": {"bonded_neighbours_Å": {"H90": "N89 1.01", "H100": "N99 1.01", "Mo121": "C128 2.05, C124 2.05, C132 2.05, C122 2.06, C130 2.06, C126 2.06", "O133": "C132 1.15"}, "bader_charges_e": {"H90": 0.37, "H100": 0.37, "Mo121": 1.46, "O133": -1.19, "sum over the atoms from the gas": -0.13}, "work_function_eV": 3.02, "dipole_e_Å": 1.48}}, "vibrations": {"method": "r²SCAN+rVV10, harmonic, with imaginary wavenumbers written as negative", "moving_atoms": "C6MoO6", "zero_point_energy_less_the_reactants_eV": -0.01, "wavenumbers_per_cm": [2122, 2033, 2032, 2012, 2001, 2000, 612, 611, 610, 522, 520, 519, 483, 480, 480, 421, 405, 405, 384, 383, 383, 343, 338, 338, 93, 90, 89, 75, 74, 72, 60, 59, 58, 29, 29, 27, 23, 10, 10]}, "positions_Å": "N89 0.00 20.91 15.35; H90 0.01 20.88 16.37; N99 -2.59 19.41 15.35; H100 -2.57 19.39 16.37; Mo121 -2.58 22.39 20.03; C122 -3.41 23.84 21.23; O123 -3.87 24.65 21.89; C124 -4.30 22.41 18.90; O125 -5.29 22.42 18.33; C126 -3.42 20.93 21.22; O127 -3.89 20.12 21.87; C128 -1.73 23.88 18.90; O129 -1.24 24.74 18.33; C130 -0.90 22.39 21.21; O131 0.04 22.39 21.86; C132 -1.73 20.91 18.89; O133 -1.23 20.05 18.32"}, "reactions": [{"sort": "loss of its CO to the gas", "equation": "Mo(CO)₆ → Mo(CO)₅* + CO", "reacting_bonds": {"where_the_path's_search_began": "at an NH bonded to three Ti", "bonds_to_break": ["Mo121–C124"], "pairs_that_the_search_drew_together": ["Mo121–H98", "Mo121–N97"], "bonds_free_to_break_or_stay": ["N97–H98"]}, "outcome": "One saddle was found on the path.", "doubts": ["Some of these results are doubtful; see the notes after them."], "values": [{"quantity": "barrier, from the bound molecule to the highest saddle", "eV": {"r²SCAN+rVV10": 1.29, "optB88-vdW": 1.22, "rev-vdW-DF2": 1.3, "RPBE": 1.49}, "agreement": "The slab's 3 methods with dispersion span 0.08 eV, or 6% of r²SCAN+rVV10's value."}, {"quantity": "energy of the highest saddle, from the reactants apart", "eV": {"r²SCAN+rVV10": 0.83, "optB88-vdW": 0.69, "rev-vdW-DF2": 0.93, "RPBE": 1.71}, "agreement": "The slab's 3 methods with dispersion agree on the sign, and span 0.24 eV, or 29% of r²SCAN+rVV10's value. RPBE, without dispersion, has the same sign as r²SCAN+rVV10."}, {"quantity": "reaction energy with all the products on the surface, from the reactants apart", "eV": {"r²SCAN+rVV10": 0.45, "optB88-vdW": 0.28, "rev-vdW-DF2": 0.56, "RPBE": 1.54}, "agreement": "The slab's 3 methods with dispersion agree on the sign, and span 0.28 eV, or 62% of r²SCAN+rVV10's value. RPBE, without dispersion, has the same sign as r²SCAN+rVV10."}, {"quantity": "reaction energy with the by-product in the gas, from the reactants apart", "eV": {"r²SCAN+rVV10": 0.65, "optB88-vdW": 0.54, "rev-vdW-DF2": 0.75, "RPBE": 1.5}, "agreement": "The slab's 3 methods with dispersion agree on the sign, and span 0.21 eV, or 32% of r²SCAN+rVV10's value. RPBE, without dispersion, has the same sign as r²SCAN+rVV10."}, {"quantity": "desorption energy of the by-product, which includes the surface's relaxation afterwards, with no barrier searched for", "eV": {"r²SCAN+rVV10": 0.2, "optB88-vdW": 0.26, "rev-vdW-DF2": 0.19, "RPBE": -0.04}, "agreement": "The slab's 3 methods with dispersion agree on the sign, and span 0.07 eV, or 35% of r²SCAN+rVV10's value. RPBE, without dispersion, has the opposite sign to r²SCAN+rVV10."}], "states": [{"state": "the path's start", "is": "a minimum", "energy_eV": -0.43, "lengths_Å": {"Mo121–C124": 2.05, "Mo121–H98": 4.06, "Mo121–N97": 4.99, "N97–H98": 1.01}, "bonded_neighbours_Å": {"N97": "H98 1.01, Ti82 2.03, Ti83 2.03, Ti79 2.03", "H98": "N97 1.01", "Mo121": "C128 2.05, C124 2.05, C132 2.05, C122 2.06, C130 2.06, C126 2.06", "C124": "O125 1.15, Mo121 2.05"}, "bader_charges_e": {"N97": -1.45, "H98": 0.35, "Mo121": 1.46, "C124": 0.91, "sum over the atoms from the gas": -0.13}, "work_function_eV": 3.02, "dipole_e_Å": 1.49}, {"state": "the saddle", "is": "a saddle", "energy_eV": 0.83, "lengths_Å": {"Mo121–C124": 3.34, "Mo121–H98": 3.28, "Mo121–N97": 4.2, "N97–H98": 1.02}, "imaginary_wavenumber_per_cm": 65, "bonded_neighbours_Å": {"N97": "H98 1.02, Ti83 2.02, Ti82 2.03, Ti79 2.03", "H98": "N97 1.02", "Mo121": "C130 1.94, C132 2.03, C128 2.03, C126 2.05, C122 2.05", "C124": "O125 1.13"}, "bader_charges_e": {"N97": -1.45, "H98": 0.36, "Mo121": 1.34, "C124": 1.12}, "work_function_eV": 4.62, "dipole_e_Å": 0.66}, {"state": "the path's end", "is": "a minimum", "energy_eV": 0.45, "lengths_Å": {"Mo121–C124": 4.74, "Mo121–H98": 2.73, "Mo121–N97": 3.6, "N97–H98": 1.02}, "bonded_neighbours_Å": {"N97": "H98 1.02, Ti83 2.02, Ti82 2.03, Ti79 2.03", "H98": "N97 1.02", "Mo121": "C130 1.94, C122 2.04, C126 2.04, C128 2.04, C132 2.04", "C124": "O125 1.12"}, "bader_charges_e": {"N97": -1.45, "H98": 0.35, "Mo121": 1.35, "C124": 1.2}, "work_function_eV": 4.49, "dipole_e_Å": 0.73}, {"state": "the surface after the step", "is": "a minimum", "lengths_Å": {"Mo121–H98": 2.72, "Mo121–N97": 3.58, "N97–H98": 1.02}, "bonded_neighbours_Å": {"N97": "H98 1.02, Ti83 2.02, Ti82 2.03, Ti79 2.03", "H98": "N97 1.02", "Mo121": "C130 1.94, C122 2.04, C126 2.04, C128 2.04, C132 2.04"}, "bader_charges_e": {"N97": -1.45, "H98": 0.35, "Mo121": 1.35}, "work_function_eV": 4.5, "dipole_e_Å": 0.73}, {"state": "the leaving gas", "is": "a molecule of CO", "bonded_neighbours_Å": {"C124": "O125 1.13"}, "bader_charges_e": {"C124": 1.21}, "homo_lumo_gap_eV": {"r²SCAN+rVV10": 7.82}}], "vibrations_at_its_top": {"method": "r²SCAN+rVV10, harmonic, with imaginary wavenumbers written as negative", "moving_atoms": "C6MoO6", "zero_point_energy_less_the_reactants_eV": -0.06, "wavenumbers_per_cm": [2107, 2082, 2015, 1999, 1951, 1943, 632, 599, 591, 554, 532, 515, 487, 483, 427, 421, 394, 390, 387, 364, 347, 222, 118, 113, 97, 85, 81, 78, 70, 65, 61, 55, 45, 43, 24, 19, 15, 6, -67]}, "positions_Å": {"the saddle": "Ti79 0.86 7.47 14.28; Ti82 3.45 5.98 14.28; Ti83 3.44 8.95 14.30; N97 2.58 7.46 15.36; H98 2.56 7.43 16.38; Mo121 2.25 5.76 19.19; C122 1.60 7.40 20.23; O123 1.29 8.29 20.88; C124 -0.40 7.47 18.12; O125 -1.42 7.24 18.56; C126 0.49 4.75 19.50; O127 -0.49 4.18 19.63; C128 3.92 6.79 18.65; O129 4.87 7.36 18.35; C130 3.04 5.17 20.86; O131 3.51 4.82 21.85; C132 3.05 4.04 18.46; O133 3.55 3.03 18.20", "the surface after the step": "Ti79 0.86 7.47 14.28; Ti82 3.45 5.97 14.28; Ti83 3.45 8.96 14.30; N97 2.58 7.47 15.35; H98 2.57 7.46 16.37; Mo121 2.26 5.78 18.49; C122 1.02 7.39 18.46; O123 0.31 8.30 18.48; C126 0.65 4.54 18.48; O127 -0.27 3.85 18.50; C128 3.87 7.03 18.45; O129 4.78 7.74 18.45; C130 2.26 5.81 20.44; O131 2.26 5.83 21.59; C132 3.51 4.16 18.50; O133 4.21 3.25 18.53"}, "notes_on_the_results": {"doubts": ["Another proposed path, which might be lower, came to nothing in DFT. The path has a hump, at which no saddle was found."]}}], "rates": {"about": "Rates are by transition-state theory, from each named method's energies on r²SCAN+rVV10's structures, with a value for each temperature. The spread is the range of the methods' logarithms. rev-vdW-DF2 and optB88-vdW are close kin, so their agreement shows little. Gases are ideal, with their translation, rigid rotation, symmetry number and spin. Calculated vibrations are r²SCAN+rVV10's harmonic ones, of the whole molecule and of the surface's light atoms that it engages. A small imaginary one counts as real, and any under 50 cm⁻¹ is raised to that. Every site is taken to cover 0.2 nm², to match the calculated one, to ignore its neighbours and to trap each molecule that strikes it while it's empty. Desorption follows from that by detailed balance. “At once” marks a constant over kT/h, about 10¹³ s⁻¹, where this theory fails and no spread is given. A reaction's rate is how fast an unreacted site is converted for good, if that were its only reaction. A product can fall back until its by-product leaves, or until a further step uses it up, which is assumed to take a second. Only the time that a site spends unreacted is counted, so a rate can exceed that step's. The rate includes the wait for a molecule, so it can't exceed the collisions, and methods that all reach that limit may still differ on the barrier. Tunnelling, other conformers and a weakly bound molecule's free gliding are left out, so the spread isn't the whole error. These are single steps on an ideal face, and not rates of growth.", "celsius": [150, 250, 350, 450], "gas_pressure_Pa": 10, "log10_collisions_with_a_site_per_second": [4.2, 4.2, 4.1, 4.1], "the_whole_molecule": {"vibrations": "calculated", "entropy_of_adsorption_J_per_mol_K_at_250_C_and_1_bar": -161, "desorption": {"log10_prefactor_per_second_at_250_C": 16.3, "arrhenius_activation_energy_eV_at_250_C": {"r²SCAN+rVV10": 0.36, "optB88-vdW": 0.44}, "log10_rate_constant_per_second": {"r²SCAN+rVV10": [12.0, 12.9, "at once", "at once"], "rev-vdW-DF2": ["at once", "at once", "at once", "at once"], "optB88-vdW": [11.1, 12.1, 12.8, "at once"]}}, "log10_share_of_sites_taken_if_it_did_not_react": {"r²SCAN+rVV10": [-7.8, -8.7, -9.3, -9.7], "rev-vdW-DF2": [-8.9, -9.6, -10.0, -10.3], "optB88-vdW": [-6.9, -8.0, -8.7, -9.2], "spread": [2.0, 1.6, 1.3, 1.1]}}, "reactions": [{"equation": "Mo(CO)₆ → Mo(CO)₅* + CO", "vibrations": "calculated", "over_its_transition_state_from_the_bound_molecule": {"log10_prefactor_per_second_at_250_C": 13.6, "arrhenius_activation_energy_eV_at_250_C": {"r²SCAN+rVV10": 1.27, "rev-vdW-DF2": 1.28, "optB88-vdW": 1.21}, "log10_rate_constant_per_second": {"r²SCAN+rVV10": [-1.6, 1.3, 3.3, 4.7], "rev-vdW-DF2": [-1.7, 1.2, 3.2, 4.6], "optB88-vdW": [-0.8, 1.9, 3.8, 5.1], "spread": [0.9, 0.7, 0.6, 0.5]}}, "log10_reverse_rate_constant_per_second": {"r²SCAN+rVV10": [7.0, 7.9, 8.5, 8.9], "rev-vdW-DF2": [7.1, 8.0, 8.5, 9.0], "optB88-vdW": [6.7, 7.6, 8.3, 8.7], "spread": [0.4, 0.4, 0.2, 0.3]}, "desorption_of_its_by_product": {"log10_prefactor_per_second_at_250_C": 13.6, "arrhenius_activation_energy_eV_at_250_C": {"r²SCAN+rVV10": 0.11, "rev-vdW-DF2": 0.1, "optB88-vdW": 0.17}, "log10_rate_constant_per_second": {"r²SCAN+rVV10": [12.3, 12.5, 12.7, 12.8], "rev-vdW-DF2": [12.4, 12.6, 12.8, 12.9], "optB88-vdW": [11.6, 12.0, 12.3, 12.4], "spread": [0.8, 0.6, 0.5, 0.5]}}, "log10_chance_that_a_colliding_molecule_reacts_before_it_leaves": {"r²SCAN+rVV10": [-13.6, -11.6, -10.1, -9.1], "rev-vdW-DF2": [-14.8, -12.5, -11.0, -9.8], "optB88-vdW": [-11.9, -10.2, -9.0, -8.1], "spread": [2.9, 2.3, 2.0, 1.7]}, "log10_rate_per_site_per_second": {"r²SCAN+rVV10": [-9.4, -7.4, -6.0, -5.0], "rev-vdW-DF2": [-10.6, -8.4, -6.8, -5.7], "optB88-vdW": [-7.7, -6.0, -4.9, -4.0], "spread": [2.9, 2.4, 1.9, 1.7]}}]}, "run_times": ["placing of the adsorbate's starts, by geometry alone: 3 s on 4 vCPUs (AMD EPYC).", "relaxations with a learned potential, and not DFT, 2 runs (133 atoms): 3 to 52 s each on one shared H100.", "anneals by molecular dynamics, and relaxations with a learned potential, and not DFT, 2 runs (131 to 133 atoms): 55 to 57 s each on one shared H100.", "search for poses with the learned potential PET-MAD-S 1.6.0 and D3 (133 atoms): 1,123 s on 16 vCPUs (Intel Xeon).", "r²SCAN+rVV10 relaxation, with the learned potential PET-MAD choosing the steps, 11 runs (120 to 133 atoms): 141 to 728 s each on 16 vCPUs (AMD EPYC, Intel Xeon).", "r²SCAN+rVV10 single point, with a search for lower electronic states, 9 runs (120 to 133 atoms): 709 to 4,750 s each on 16 vCPUs (AMD EPYC, Intel Xeon).", "r²SCAN+rVV10 relaxation of a molecule in the DFT code, with the learned potential PET-MAD choosing the steps, 2 runs (2 to 13 atoms): 53 to 85 s each on 8 vCPUs (AMD EPYC, Intel Xeon).", "r²SCAN+rVV10 single point of a molecule in the DFT code, with a search for lower electronic states, 2 runs (2 to 13 atoms): 45 to 46 s each on 8 vCPUs (AMD EPYC, Intel Xeon).", "search for the step's paths with the learned potential PET-MAD and D3(BJ) (133 atoms): 5,289 s on 16 vCPUs (AMD EPYC).", "r²SCAN+rVV10 search for saddles and their ends in the DFT code, with the learned potential PET-MAD choosing the steps (133 atoms): 8,088 s on 32 vCPUs (AMD EPYC).", "rev-vdW-DF2 single point of a molecule in the DFT code, with a search for lower electronic states, 2 runs (2 to 13 atoms): 22 to 25 s each on 8 vCPUs (AMD EPYC, Intel Xeon).", "optB88-vdW single point of a molecule in the DFT code, with a search for lower electronic states, 2 runs (2 to 13 atoms): 23 to 25 s each on 8 vCPUs (AMD EPYC, Intel Xeon).", "RPBE single point of a molecule in the DFT code, with a search for lower electronic states, 2 runs (2 to 13 atoms): 13 to 19 s each on 8 vCPUs (AMD EPYC, Intel Xeon).", "rev-vdW-DF2 single point, with a search for lower electronic states, 2 runs (120 to 133 atoms): 1,034 to 1,327 s each on 16 vCPUs (Intel Xeon).", "optB88-vdW single point, with a search for lower electronic states, 2 runs (120 to 133 atoms): 1,374 to 2,090 s each on 16 vCPUs (Intel Xeon).", "RPBE single point, with a search for lower electronic states, 2 runs (120 to 133 atoms): 1,054 to 1,340 s each on 16 vCPUs (Intel Xeon).", "rev-vdW-DF2 single points on 4 structures in the DFT code, with a search for lower electronic states (133 atoms): 3,209 s on 16 vCPUs (Intel Xeon).", "optB88-vdW single points on 4 structures in the DFT code, with a search for lower electronic states (133 atoms): 2,480 s on 16 vCPUs (Intel Xeon).", "RPBE single points on 4 structures in the DFT code, with a search for lower electronic states (133 atoms): 2,471 s on 16 vCPUs (Intel Xeon).", "r²SCAN+rVV10 force constants by finite differences in the DFT code, 4 runs (131 to 133 atoms): 5,214 to 14,423 s each on 16 vCPUs (AMD EPYC, Intel Xeon).", "r²SCAN+rVV10 force constants by finite differences in the DFT code, 2 runs (2 to 13 atoms): 64 to 432 s each on 8 vCPUs (AMD EPYC, Intel Xeon)."]}